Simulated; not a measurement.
{"formula": "In(OH)3", "space_group": "R-3", "property": "electric field gradients and quadrupole couplings", "method": {"name": "r²SCAN", "program": "dft", "known_error": "In our tests on 74 crystals, 83 quadrupole couplings of various elements lay typically 10% from the measured ones, and within 25% four times in five, though small ones can be far off."}, "notes": ["The gradients are for atoms at rest. Vzz is the tensor's principal value of largest size. A coupling is the size of eQVzz/h, for the isotope's tabulated quadrupole moment Q (Stone, IAEA, INDC(NDS)-0833, 2021). A site's number counts its element's sites in the structure's order.", "Spin–orbit coupling is left out, which can move the gradients at and beside In. In our tests it moved some heavy elements' by next to nothing, and Bi's in Bi₂Se₃ by over half.", "Our tests had no ²H. Where water or a CH₃, NH₃ or NH₄ group turns, a measured coupling is an average, and can be far smaller.", "The remaining notes are on the crystal's structure and ground state.", "The gap in r²SCAN is typically 20 to 30% too narrow, by our tests."], "caution": "Some of these results are doubtful; see the notes after them.", "structure": {"cell": {"a": 11.324, "c": 6.859}, "sites": [["In", "3a", 0, 0, 0], ["In", "9e", 0.5, 0, 0], ["O", "18f", 0.0074, 0.1629, 0.1759], ["O", "18f", 0.0528, 0.2732, 0.6037], ["H", "18f", 0.0235, 0.5992, 0.6505], ["H", "18f", 0.0734, 0.8807, 0.7382]], "relaxed_in": "r²SCAN", "starting_structure": "a calculated one from the Materials Project"}, "values": {"sites": {"In1": {"Vzz_1e21_V_per_m2": -0.176, "asymmetry": 0.0, "Vzz_axis": "along c", "isotope": "115In", "quadrupole_coupling_size_MHz": 3.28, "highest_NQR_line_MHz": 0.547}, "In2": {"Vzz_1e21_V_per_m2": 4.13, "asymmetry": 0.37, "Vzz_axis": "at 74° to its shortest bond (to O)", "isotope": "115In", "quadrupole_coupling_size_MHz": 77.2, "highest_NQR_line_MHz": 12.7}, "O1": {"Vzz_1e21_V_per_m2": -8.36, "asymmetry": 0.88, "isotope": "17O", "quadrupole_coupling_size_MHz": 5.18, "highest_NQR_line_MHz": 1.4}, "O2": {"Vzz_1e21_V_per_m2": 9.09, "asymmetry": 0.88, "isotope": "17O", "quadrupole_coupling_size_MHz": 5.63, "highest_NQR_line_MHz": 1.52}, "H1": {"Vzz_1e21_V_per_m2": 3.36, "asymmetry": 0.06, "isotope": "2H", "quadrupole_coupling_size_MHz": 0.232, "highest_NQR_line_MHz": 0.178}, "H2": {"Vzz_1e21_V_per_m2": 3.12, "asymmetry": 0.07, "isotope": "2H", "quadrupole_coupling_size_MHz": 0.216, "highest_NQR_line_MHz": 0.166}}}, "ground_state": {"method": "r²SCAN", "program": "dft", "energy_above_hull_meV_per_atom": 0, "magnetic_order": "none"}, "notes_on_the_results": {"notes": ["By Löwdin's projections, In1's p orbital along the axis of Vzz holds 0.36 electrons, and the two across it 0.37 each on average; In2's p orbital along the axis of Vzz holds 0.36 electrons, and the two across it 0.37 each on average. These counts move charge from anions to cations, so they compare only between sites with like neighbours, and to about 0.03 electron. In our tests an imbalance of under 0.2 electron followed the gradient poorly.", "Where the asymmetry is near 1, Vzz's sign and axis say little."]}, "run_times": {"this_property": ["r²SCAN single point with electric field gradients (28 atoms, 175 k-points): 7 s on 16 vCPUs (Intel Xeon).", "r²SCAN single point (28 atoms, 175 k-points): 9 s on 16 vCPUs (Intel Xeon).", "Together these used 4.3 vCPU-minutes."]}}